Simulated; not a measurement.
{"formula": "C8H8BiCl3N4", "space_group": "P-1", "property": "band gap", "method": {"name": "HSE06, without phonons or spin–orbit coupling, but for the values that name the coupling", "program": "dft", "known_error": "In our tests on 150 semiconductors to which it gave 1 to 4 eV, HSE06 missed the measured gap by 0.3 eV on average, and was up to about 1 eV too narrow in ionic ones."}, "notes": ["The change that spin–orbit coupling makes to the gap is from HSE06 made self-consistent with it.", "Coordinates of k are in the reciprocal axes of the conventional cell."], "values": {"band_gap_eV": 3.68, "gap_type": "direct", "valence_top_at": "zone-boundary point k = (0.5, 0, −0.5)", "conduction_bottom_at": "zone-boundary point k = (0.5, 0, −0.5)", "least_direct_gap_eV": 3.68, "band_gap_with_spin_orbit_eV": 3.64, "least_direct_gap_with_spin_orbit_eV": 3.64}, "structure": {"cell": {"a": 7.705, "b": 9.667, "c": 9.765, "alpha": 107.05, "beta": 111.55, "gamma": 98.9}, "sites": [["Bi", "2i", 0.1938, 0.1811, 0.2328], ["C", "2i", 0.0732, 0.894, 0.541], ["C", "2i", 0.1375, 0.9649, 0.4563], ["C", "2i", 0.2895, 0.4898, 0.1456], ["C", "2i", 0.3234, 0.4332, 0.747], ["C", "2i", 0.3906, 0.6109, 0.1293], ["C", "2i", 0.4018, 0.093, 0.9529], ["C", "2i", 0.4223, 0.5558, 0.7305], ["C", "2i", 0.4955, 0.0202, 0.8695], ["N", "2i", 0.0641, 0.0706, 0.4152], ["N", "2i", 0.3839, 0.4058, 0.2143], ["N", "2i", 0.4073, 0.0728, 0.0836], ["N", "2i", 0.416, 0.3503, 0.8178], ["H", "2i", 0.1315, 0.8069, 0.5727], ["H", "2i", 0.1327, 0.4595, 0.1044], ["H", "2i", 0.166, 0.4039, 0.7024], ["H", "2i", 0.2498, 0.9359, 0.4221], ["H", "2i", 0.3116, 0.6776, 0.0721], ["H", "2i", 0.3236, 0.1685, 0.9136], ["H", "2i", 0.3454, 0.622, 0.6718], ["H", "2i", 0.4922, 0.0371, 0.7637], ["Cl", "2i", 0.0413, 0.8444, 0.0797], ["Cl", "2i", 0.0352, 0.3824, 0.3334], ["Cl", "2i", 0.4833, 0.767, 0.5205]], "relaxed_in": "r²SCAN+rVV10", "starting_structure": "a measured one from the Crystallography Open Database"}, "ground_state": {"method": "r²SCAN+rVV10", "program": "dft", "energy_above_hull_meV_per_atom": 244, "band_gap_eV": 2.72, "band_gap_with_spin_orbit_eV": 2.7, "magnetic_order": "none"}, "notes_on_the_results": {"notes": ["The conduction bands are as low at Γ, to within 0.01 eV."]}, "run_times": {"this_property": ["HSE06 single point with band energies (48 atoms, 18 k-points, bands at 6 k-points): 47 s on 32 vCPUs (AMD EPYC).", "HSE06 single point (48 atoms, 8 k-points): 27 s on 16 vCPUs (AMD EPYC).", "HSE06+SOC single point (48 atoms, 8 k-points): 2.8 min on 16 vCPUs (AMD EPYC).", "Together these used 77 vCPU-minutes."]}}